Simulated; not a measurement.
{"material": "amorphous Ta₀.₇La₀.₃O₂.₂ on monolayer MoSe₂", "family": "amorphous insulators on monolayer channels", "design": {"channel": "MoSe2", "host": "Ta", "guest": "La", "share": 0.3, "nitrogen": 0}, "what": "one cell of amorphous Ta₀.₇La₀.₃O₂.₂", "formula": "La9Ta21O66", "method": "Quenched from the melt with the learned potential PET-MAD, which also gave the vibrations, and relaxed with its cell in r²SCAN (our DFT code). The gap with vibrations is from one snapshot, so its difference from the gap at rest is noisy. A gap is at Γ. It passes over one filled level for every 20 anions, and up to as many empty ones that are spread over fewer than ten atoms. The optical permittivity is from r²SCAN in VASP.", "check_against_measurements": {"summary": "This method failed its check, against 20 barriers for holes by photoemission on MoS₂ and WS₂ of one or more layers. A change of insulator was 1.31 eV off (root mean square), where 0.5 was allowed and predicting no change gives 1.28. The values were 1.0 eV off, and the worst, one each of TiO₂ and ZnO, 2.5 eV. Three changes of channel on silica were 0.95 eV off, against 0.57. Six conduction edges by internal photoemission were from 0.4 eV too low to 1.4 eV too high. These figures are from before hydrogen was tethered to the anions in the melt. The channel's gap, which the barrier for electrons subtracts, is unchecked, as are the density, the permittivity and the bonds.", "properties": {}}, "caveats": ["By our own rule, a cell is partly crystallised if its cations' strongest Bragg peak is over half a perfect crystal's. Glassy ones have 0.15 to 0.4 of it, and some lie between.", "The hybrid's gaps of these glasses can miss those of real films by about 2 eV either way. Silica's is 9.9 eV against a measured 8.9 (Afanas'ev and Stesmans, 2000)."], "quench_ps": 14.1, "partly_crystallised": false, "density_g_cm3": 6.96, "optical_permittivity_zz": 3.941, "gap_ev": {"r2scan": 4.179, "hse06": 5.279, "dielectric_dependent_pbe0": 6.083, "dielectric_dependent_pbe0_with_vibrations": 5.885}, "cations": {"La": {"anions_around": 7.444, "median_bond_angstrom": 2.512}, "Ta": {"anions_around": 5.857, "median_bond_angstrom": 1.987}}, "largest_force_left_ev_angstrom": 0.038, "structure_from_learned_potential": {"lattice_angstrom": [[11.511, 0.0, 0.0], [0.0, 11.511, 0.0], [0.0, 0.0, 11.511]], "sites_fractional": [["Ta", 0.4936, 0.6738, 0.0104], ["O", 0.9642, 0.1395, 0.624], ["Ta", 0.8891, 0.6815, 0.8379], ["O", 0.6326, 0.0957, 0.3935], ["O", 0.1158, 0.0238, 0.7498], ["O", 0.4375, 0.0029, 0.7411], ["Ta", 0.54, 0.8038, 0.2437], ["La", 0.7654, 0.5867, 0.1253], ["Ta", 0.9766, 0.9498, 0.6903], ["Ta", 0.1242, 0.3447, 0.4132], ["Ta", 0.2554, 0.6318, 0.4599], ["Ta", 0.4135, 0.8573, 0.6438], ["Ta", 0.6184, 0.266, 0.4651], ["O", 0.8491, 0.0251, 0.4013], ["O", 0.2503, 0.2733, 0.3658], ["O", 0.8851, 0.7362, 0.2355], ["O", 0.5935, 0.5415, 0.0229], ["O", 0.5334, 0.2961, 0.0192], ["La", 0.0642, 0.0762, 0.952], ["O", 0.3193, 0.8371, 0.7837], ["O", 0.7763, 0.7226, 0.7291], ["O", 0.4395, 0.9277, 0.238], ["O", 0.3804, 0.5828, 0.933], ["O", 0.2676, 0.7741, 0.5706], ["O", 0.897, 0.0468, 0.8354], ["O", 0.3819, 0.8125, 0.9966], ["Ta", 0.1464, 0.1797, 0.6675], ["O", 0.2149, 0.9806, 0.3282], ["O", 0.7818, 0.3756, 0.1004], ["Ta", 0.5759, 0.5769, 0.4386], ["O", 0.6043, 0.4278, 0.506], ["O", 0.3051, 0.2033, 0.6927], ["O", 0.3706, 0.9484, 0.5091], ["O", 0.0223, 0.6028, 0.7932], ["O", 0.1988, 0.5582, 0.587], ["Ta", 0.4943, 0.1433, 0.0542], ["O", 0.516, 0.9885, 0.9878], ["O", 0.2231, 0.4276, 0.1188], ["O", 0.396, 0.1464, 0.9038], ["O", 0.1975, 0.4555, 0.8512], ["Ta", 0.9099, 0.8429, 0.1218], ["O", 0.1651, 0.5153, 0.3599], ["O", 0.6549, 0.5672, 0.3032], ["O", 0.4287, 0.694, 0.1764], ["La", 0.3429, 0.3816, 0.9567], ["O", 0.147, 0.6669, 0.1418], ["O", 0.5784, 0.8547, 0.6372], ["La", 0.2485, 0.8433, 0.164], ["O", 0.9822, 0.8262, 0.7916], ["O", 0.5403, 0.7529, 0.3995], ["Ta", 0.8791, 0.1652, 0.4748], ["O", 0.4462, 0.6841, 0.6654], ["O", 0.8135, 0.969, 0.1321], ["O", 0.5168, 0.1964, 0.581], ["O", 0.0024, 0.2549, 0.0424], ["O", 0.1843, 0.0718, 0.5385], ["O", 0.2443, 0.9901, 0.9842], ["Ta", 0.1145, 0.5183, 0.1835], ["O", 0.9819, 0.4896, 0.0883], ["O", 0.8165, 0.9719, 0.645], ["O", 0.7824, 0.282, 0.4049], ["O", 0.371, 0.1555, 0.1511], ["Ta", 0.9125, 0.3098, 0.1626], ["O", 0.5121, 0.2782, 0.351], ["Ta", 0.7304, 0.0553, 0.2612], ["Ta", 0.7905, 0.1415, 0.7469], ["O", 0.044, 0.891, 0.5496], ["O", 0.8726, 0.7502, 0.9918], ["La", 0.6647, 0.3884, 0.8927], ["O", 0.1205, 0.3229, 0.5759], ["O", 0.6192, 0.5248, 0.7528], ["La", 0.7193, 0.8594, 0.4977], ["O", 0.6363, 0.1487, 0.7985], ["La", 0.3925, 0.1117, 0.352], ["La", 0.2384, 0.6325, 0.7726], ["O", 0.8354, 0.2829, 0.8097], ["O", 0.4806, 0.3334, 0.7934], ["Ta", 0.1997, 0.9168, 0.4743], ["O", 0.7499, 0.1915, 0.5913], ["O", 0.0982, 0.2329, 0.8167], ["O", 0.6806, 0.897, 0.2948], ["O", 0.6221, 0.1174, 0.1599], ["O", 0.0169, 0.2154, 0.4059], ["O", 0.0117, 0.3899, 0.2791], ["Ta", 0.4647, 0.184, 0.7398], ["O", 0.6298, 0.7532, 0.1101], ["O", 0.4045, 0.574, 0.4316], ["O", 0.8544, 0.1712, 0.2203], ["Ta", 0.607, 0.676, 0.7208], ["Ta", 0.3779, 0.9518, 0.9032], ["La", 0.0083, 0.4089, 0.8807], ["O", 0.0545, 0.9107, 0.1048], ["O", 0.1967, 0.7623, 0.3707], ["O", 0.8256, 0.5429, 0.9008], ["O", 0.5693, 0.7356, 0.8713], ["O", 0.6693, 0.6549, 0.5485]]}, "structure_after_r2scan": {"lattice_angstrom": [[11.419, 0.191, 0.418], [0.191, 11.538, -0.046], [0.418, -0.046, 11.075]], "sites_fractional": [["Ta", 0.4898, 0.6718, 0.0187], ["O", 0.956, 0.1386, 0.6119], ["Ta", 0.8983, 0.6857, 0.8479], ["O", 0.7033, 0.1071, 0.3977], ["O", 0.1063, 0.0271, 0.7489], ["O", 0.4415, 0.0038, 0.7176], ["Ta", 0.5353, 0.7981, 0.2623], ["La", 0.7589, 0.5907, 0.132], ["Ta", 0.9664, 0.9583, 0.7034], ["Ta", 0.1009, 0.3536, 0.4129], ["Ta", 0.2442, 0.63, 0.4656], ["Ta", 0.4402, 0.8462, 0.6084], ["Ta", 0.6266, 0.27, 0.4423], ["O", 0.8867, 0.9975, 0.3779], ["O", 0.2394, 0.2938, 0.3579], ["O", 0.8905, 0.737, 0.288], ["O", 0.5937, 0.5388, 0.0421], ["O", 0.5325, 0.2781, 0.0216], ["La", 0.0419, 0.0798, 0.9766], ["O", 0.3552, 0.8185, 0.7628], ["O", 0.803, 0.7184, 0.7146], ["O", 0.4419, 0.9283, 0.2452], ["O", 0.3929, 0.5632, 0.9436], ["O", 0.2745, 0.77, 0.5658], ["O", 0.8824, 0.0645, 0.838], ["O", 0.3752, 0.8011, 0.9816], ["Ta", 0.1376, 0.1818, 0.6658], ["O", 0.2147, 0.9825, 0.3279], ["O", 0.7881, 0.3781, 0.115], ["Ta", 0.5559, 0.5933, 0.4595], ["O", 0.5978, 0.4331, 0.4721], ["O", 0.2975, 0.2059, 0.6816], ["O", 0.364, 0.9549, 0.5042], ["O", 0.0371, 0.6099, 0.8084], ["O", 0.2018, 0.5567, 0.6055], ["Ta", 0.4959, 0.1249, 0.0519], ["O", 0.5121, 0.9732, 0.9719], ["O", 0.2154, 0.4689, 0.1389], ["O", 0.3978, 0.1407, 0.8995], ["O", 0.2001, 0.4467, 0.8708], ["Ta", 0.954, 0.8111, 0.1513], ["O", 0.1342, 0.5284, 0.3794], ["O", 0.6171, 0.6258, 0.3033], ["O", 0.4152, 0.7019, 0.1855], ["La", 0.331, 0.3658, 0.9834], ["O", 0.1038, 0.7038, 0.149], ["O", 0.6025, 0.8426, 0.6294], ["La", 0.2556, 0.8565, 0.1621], ["O", 0.9678, 0.8422, 0.8181], ["O", 0.4919, 0.7686, 0.4357], ["Ta", 0.873, 0.1451, 0.4542], ["O", 0.4808, 0.6586, 0.6313], ["O", 0.8303, 0.9236, 0.1302], ["O", 0.5202, 0.2019, 0.5638], ["O", 0.0182, 0.2693, 0.0736], ["O", 0.1763, 0.0766, 0.5308], ["O", 0.2367, 0.987, 0.9605], ["Ta", 0.0871, 0.5458, 0.1994], ["O", 0.9768, 0.5179, 0.0898], ["O", 0.8144, 0.9842, 0.6349], ["O", 0.7979, 0.2911, 0.3657], ["O", 0.3632, 0.144, 0.151], ["Ta", 0.8962, 0.3006, 0.1982], ["O", 0.5286, 0.2489, 0.3256], ["Ta", 0.7436, 0.0252, 0.2407], ["Ta", 0.7897, 0.1613, 0.7359], ["O", 0.0397, 0.8842, 0.5581], ["O", 0.8957, 0.7305, 0.0196], ["La", 0.6492, 0.3968, 0.8902], ["O", 0.0921, 0.3258, 0.5797], ["O", 0.6475, 0.5169, 0.727], ["La", 0.7893, 0.8321, 0.4866], ["O", 0.6296, 0.1621, 0.7857], ["La", 0.3657, 0.1232, 0.3671], ["La", 0.2602, 0.6186, 0.7889], ["O", 0.8274, 0.2975, 0.8109], ["O", 0.463, 0.3378, 0.7911], ["Ta", 0.1985, 0.9096, 0.4768], ["O", 0.7557, 0.2216, 0.5768], ["O", 0.083, 0.2308, 0.8252], ["O", 0.6728, 0.8862, 0.3174], ["O", 0.6232, 0.0805, 0.1523], ["O", 0.0082, 0.2176, 0.3782], ["O", 0.9906, 0.4154, 0.2888], ["Ta", 0.4581, 0.1883, 0.7318], ["O", 0.6191, 0.7588, 0.1069], ["O", 0.3896, 0.5638, 0.4224], ["O", 0.8563, 0.1421, 0.1859], ["Ta", 0.6367, 0.6722, 0.7101], ["Ta", 0.3809, 0.9458, 0.881], ["La", 0.0014, 0.4102, 0.8975], ["O", 0.0609, 0.9308, 0.1301], ["O", 0.1865, 0.7655, 0.3714], ["O", 0.8188, 0.5522, 0.9046], ["O", 0.5789, 0.7188, 0.8672], ["O", 0.6936, 0.6508, 0.5258]]}, "run_times": ["r²SCAN and HSE06 on the channel in our DFT code, 2 runs (3 to 12 atoms): 10 to 58 s each on 16 vCPUs (AMD EPYC).", "melt, quench and vibrations of the glass with PET-MAD, 6 runs (96 atoms): 793 to 2,011 s each on 4 vCPUs (AMD EPYC, Intel Xeon).", "r²SCAN relaxation of the glass in our DFT code, 6 runs (96 atoms): 142 to 574 s each on 16 vCPUs (AMD EPYC, Intel Xeon).", "levels of the glass in our DFT code, once with HSE06 and twice with dielectric-dependent PBE0, 6 runs (96 atoms): 222 to 411 s each on 16 vCPUs (AMD EPYC, Intel Xeon).", "melt and quench of the film with PET-MAD, 16 runs (127 atoms): 1,519 to 6,025 s each on 4 vCPUs (AMD EPYC).", "relaxation of the sheet on the film with PET-MAD and D3, 16 runs (163 atoms): 392 to 1,162 s each on 4 vCPUs (AMD EPYC).", "r²SCAN+rVV10 relaxation of the stack in our DFT code, 16 runs (163 atoms): 99 to 319 s each on 16 vCPUs (AMD EPYC, Intel Xeon)."]}